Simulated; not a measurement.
{"formula": "C8H4BrNO3", "space_group": "Pna2_1", "property": "electric field gradients and quadrupole couplings", "method": {"name": "r²SCAN+rVV10", "program": "dft", "known_error": "In our tests on 74 crystals, 83 quadrupole couplings of various elements lay typically 10% from the measured ones, and within 25% four times in five, though small ones can be far off."}, "notes": ["The gradients are for atoms at rest. Vzz is the tensor's principal value of largest size. A coupling is the size of eQVzz/h, for the isotope's tabulated quadrupole moment Q (Stone, IAEA, INDC(NDS)-0833, 2021). A site's number counts its element's sites in the structure's order.", "Our tests had no ²H, and no ¹⁴N in a molecule. Where water or a CH₃, NH₃ or NH₄ group turns, a measured coupling is an average, and can be far smaller.", "The remaining notes are on the crystal's structure and ground state.", "In a crystal of molecules, the gap in r²SCAN+rVV10 was typically 35 to 45% narrower than by G₀W₀ in our tests."], "caution": "Some of these results are doubtful; see the notes after them.", "structure": {"cell": {"a": 24.626, "b": 5.996, "c": 5.08}, "sites": [["C", "4a", 0.0281, 0.2029, 0], ["C", "4a", 0.092, 0.8977, 0.0698], ["C", "4a", 0.0931, 0.2318, 0.3507], ["C", "4a", 0.1151, 0.0242, 0.2859], ["C", "4a", 0.115, 0.357, 0.5562], ["C", "4a", 0.1586, 0.2725, 0.6971], ["C", "4a", 0.159, 0.9392, 0.4274], ["C", "4a", 0.1802, 0.064, 0.6311], ["H", "4a", 0.0325, 0.4599, 0.259], ["H", "4a", 0.0979, 0.5175, 0.6083], ["H", "4a", 0.1757, 0.7785, 0.374], ["H", "4a", 0.1757, 0.369, 0.8576], ["O", "4a", 0.0093, 0.7264, 0.3668], ["O", "4a", 0.0502, 0.0027, 0.932], ["O", "4a", 0.1058, 0.7163, 0.9948], ["N", "4a", 0.0493, 0.3092, 0.209], ["Br", "4a", 0.2394, 0.9464, 0.8246]], "relaxed_in": "r²SCAN+rVV10", "starting_structure": "a measured one from the Crystallography Open Database"}, "values": {"sites": {"C1": {"Vzz_1e21_V_per_m2": -2.54, "asymmetry": 0.46}, "C2": {"Vzz_1e21_V_per_m2": -3.95, "asymmetry": 0.42}, "C3": {"Vzz_1e21_V_per_m2": -3.06, "asymmetry": 0.42}, "C4": {"Vzz_1e21_V_per_m2": 1.22, "asymmetry": 0.93}, "C5": {"Vzz_1e21_V_per_m2": 2.43, "asymmetry": 0.35}, "C6": {"Vzz_1e21_V_per_m2": 3.2, "asymmetry": 0.24}, "C7": {"Vzz_1e21_V_per_m2": 3.1, "asymmetry": 0.24}, "C8": {"Vzz_1e21_V_per_m2": -3.08, "asymmetry": 0.76}, "H1": {"Vzz_1e21_V_per_m2": 2.83, "asymmetry": 0.21, "isotope": "2H", "quadrupole_coupling_size_MHz": 0.195, "highest_NQR_line_MHz": 0.157}, "H2": {"Vzz_1e21_V_per_m2": 2.77, "asymmetry": 0.06, "isotope": "2H", "quadrupole_coupling_size_MHz": 0.192, "highest_NQR_line_MHz": 0.147}, "H3": {"Vzz_1e21_V_per_m2": 2.82, "asymmetry": 0.05, "isotope": "2H", "quadrupole_coupling_size_MHz": 0.195, "highest_NQR_line_MHz": 0.149}, "H4": {"Vzz_1e21_V_per_m2": 2.8, "asymmetry": 0.05, "isotope": "2H", "quadrupole_coupling_size_MHz": 0.193, "highest_NQR_line_MHz": 0.147}, "O1": {"Vzz_1e21_V_per_m2": -12.8, "asymmetry": 0.59, "isotope": "17O", "quadrupole_coupling_size_MHz": 7.92, "highest_NQR_line_MHz": 2.24}, "O2": {"Vzz_1e21_V_per_m2": 15.4, "asymmetry": 0.16, "isotope": "17O", "quadrupole_coupling_size_MHz": 9.56, "highest_NQR_line_MHz": 2.85}, "O3": {"Vzz_1e21_V_per_m2": -14.2, "asymmetry": 0.01, "isotope": "17O", "quadrupole_coupling_size_MHz": 8.81, "highest_NQR_line_MHz": 2.64}, "N": {"Vzz_1e21_V_per_m2": -6.84, "asymmetry": 0.47, "isotope": "14N", "quadrupole_coupling_size_MHz": 3.38, "highest_NQR_line_MHz": 2.93}, "Br": {"Vzz_1e21_V_per_m2": 75.9, "asymmetry": 0.12, "Vzz_axis": "towards a neighbouring C", "isotope": "79Br", "quadrupole_coupling_size_MHz": 567, "highest_NQR_line_MHz": 284}}}, "ground_state": {"method": "r²SCAN+rVV10", "program": "dft", "energy_above_hull_meV_per_atom": 232, "magnetic_order": "none"}, "notes_on_the_results": {"notes": ["Among the atoms of Br, Vzz lies along 4 different directions.", "By Löwdin's projections, Br's p orbital along the axis of Vzz holds 1.19 electrons, and the two across it 1.94 each on average. These counts move charge from anions to cations, so they compare only between sites with like neighbours, and to about 0.03 electron. In our tests such counts followed large changes of a gradient, but not always those of about 10%.", "Where the asymmetry is near 1, Vzz's sign and axis say little."]}, "run_times": {"this_property": ["r²SCAN+rVV10 single point with electric field gradients (68 atoms, 60 k-points): 57 s on 16 vCPUs (Intel Xeon).", "r²SCAN+rVV10 single point (68 atoms, 60 k-points): 85 s on 16 vCPUs (Intel Xeon).", "Together these used 38 vCPU-minutes."]}}